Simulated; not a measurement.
{"material": "amorphous Zn₆₀Si₂₀W₂₀ oxide", "nominal_atomic_percent": {"O": 61.54, "Si": 7.69, "W": 7.69, "Zn": 23.08}, "how_its_cells_were_made": "The learned potential PET-MAD-S 1.6 cooled 6 melts of about 104 atoms (starting temperature 2300 to 2600 K) at 50 to 58 K/ps, with its pressure corrected to DFT's, to 45% of their starting temperature, and then to 300 K in a few ps. VASP, in r²SCAN+rVV10 without spin, then relaxed each glass's atoms and volume at 0 K. Springs kept the hot anions from pairing. So fast a quench leaves more disorder than a real glass has, and the composition may really crystallise or unmix.", "cell": "Number 2 of 6. One cell's values scatter about the glass's.", "atoms_in_the_cell": {"O": 64, "Si": 8, "W": 8, "Zn": 24}, "structure": {"method": "A learned potential's quench, last relaxed in r²SCAN+rVV10 by our DFT code.", "cubic_cell_side_angstrom": 11.09, "positions_angstrom": {"O": [[6.1, 9.31, 0.96], [7.46, 6.76, 10.86], [3.19, 5.55, 7.12], [4.96, 1.85, 4.01], [0.86, 4.81, 2.94], [8.01, 2.42, 8.72], [6.54, 4.53, 8.25], [2.26, 1.53, 10.27], [9.56, 6.09, 6.39], [2.38, 2.24, 2.0], [6.75, 0.54, 6.44], [4.32, 9.73, 4.92], [9.13, 4.93, 8.71], [10.79, 1.16, 9.67], [7.79, 0.76, 1.58], [8.46, 10.06, 10.87], [10.57, 6.84, 9.95], [6.32, 10.96, 9.67], [8.5, 7.71, 8.5], [8.12, 7.28, 4.38], [2.73, 7.66, 10.34], [2.47, 6.78, 3.2], [2.56, 5.25, 1.01], [3.47, 4.08, 4.41], [1.02, 4.64, 5.75], [3.11, 9.29, 2.51], [9.43, 4.86, 4.21], [4.02, 4.29, 10.31], [5.08, 7.37, 3.76], [0.8, 3.54, 10.92], [4.79, 1.9, 8.88], [8.47, 3.62, 6.49], [0.51, 6.77, 1.24], [0.62, 5.53, 8.12], [2.07, 3.34, 7.89], [2.37, 7.96, 5.37], [7.32, 5.41, 2.35], [0.2, 9.53, 9.96], [0.84, 1.86, 4.35], [5.08, 8.36, 9.39], [3.01, 10.24, 9.9], [0.63, 10.29, 5.38], [9.48, 4.77, 0.85], [8.81, 10.68, 7.87], [5.05, 6.19, 0.97], [8.91, 10.57, 5.23], [5.58, 6.87, 6.69], [9.76, 10.41, 2.9], [6.89, 3.86, 11.05], [10.81, 1.93, 6.77], [0.87, 0.2, 0.7], [4.96, 3.11, 6.38], [5.31, 0.9, 0.73], [2.7, 1.11, 6.14], [10.7, 7.34, 4.4], [8.53, 2.01, 3.95], [1.18, 11.01, 7.88], [10.65, 2.36, 1.93], [10.96, 8.07, 7.51], [6.81, 10.59, 3.71], [7.08, 9.06, 6.55], [4.69, 3.92, 1.86], [6.04, 4.34, 4.45], [3.0, 8.73, 7.84]], "Si": [[4.1, 4.91, 0.72], [7.91, 10.45, 6.51], [8.03, 3.93, 8.04], [3.46, 8.71, 9.4], [9.38, 6.44, 4.79], [1.62, 5.98, 2.09], [4.8, 3.29, 4.77], [1.76, 4.8, 7.24]], "W": [[1.08, 0.03, 9.68], [6.88, 10.75, 0.29], [0.97, 1.98, 0.93], [0.96, 0.93, 5.84], [7.73, 5.25, 0.66], [8.34, 0.33, 3.31], [10.03, 6.69, 8.2], [3.57, 8.44, 3.91]], "Zn": [[4.68, 2.02, 2.08], [10.31, 3.98, 6.07], [5.45, 0.21, 4.96], [1.28, 6.35, 4.78], [3.61, 2.23, 7.42], [6.49, 1.2, 8.22], [4.17, 0.68, 10.29], [9.55, 1.39, 8.18], [10.23, 9.24, 4.4], [5.66, 7.69, 0.02], [5.45, 5.56, 2.99], [0.95, 7.94, 10.86], [10.15, 4.12, 2.59], [3.74, 7.36, 6.78], [7.79, 3.67, 4.66], [6.53, 7.96, 8.08], [9.3, 9.41, 9.3], [1.93, 3.35, 3.7], [6.51, 7.74, 5.18], [11.06, 5.27, 10.93], [2.37, 3.49, 9.77], [5.19, 4.99, 6.93], [5.64, 3.48, 9.64], [1.38, 9.08, 6.85]]}}, "density": {"method": "The volume that VASP's r²SCAN+rVV10 gave after the learned potential's quench.", "known_error": "It was 4% from the measured density (root mean square) in 45 oxide glasses and dense films.", "g_per_cm3": 5.22}, "thermal_conductivity": {"method": "Calculated by the harmonic theory of Allen and Feldman, in r²SCAN+rVV10 without spin, by our plane-wave PAW DFT code. That relaxed the cell's atoms again at its volume, to 0.003 eV/Å, and found its force constants by perturbation theory, at 500 eV and Γ. They were interpolated to 4×4×4 wavevectors, with the long-ranged forces of the Born charges. A mode's diffusivity sums its couplings to the others by the heat flux, and we gave that sum's delta function a Gaussian's standard deviation of 1.1 meV, which is four spacings of the lower half of the modes. The modes have Bose–Einstein statistics, and the structure is frozen at every temperature. Anharmonicity, the long free paths of sound waves, any electrons' heat and a film's interfaces are left out.", "known_error": "It usually reads low, and it failed its check on films. For about 55 bulk oxide glasses at room temperature, it gave a median 0.8 of the measured value, and 0.65 to 1.1 for eight in ten. About a quarter of those were measured as diffusivities, which we multiplied by our own heat capacities. For 19 oxide and nitride films the median was 0.8 too, but that range was 0.5 to 1.6, and it predicted the changes between one laboratory's films no better than assuming none. In–Zn and In–Ga–Zn oxides read 0.45 to 0.75, and no oxide of Hf or Zr could be checked. Other temperatures are nearly unchecked, and the cold values can be much lower still, as Si₃N₄'s was at 100 K.", "at_300_k_w_per_m_k": 0.563, "along_x_y_and_z_at_300_k_w_per_m_k": [0.578, 0.524, 0.588], "by_temperature_w_per_m_k": {"100 K": 0.357, "150 K": 0.442, "200 K": 0.497, "250 K": 0.535, "300 K": 0.563, "400 K": 0.601, "500 K": 0.624, "600 K": 0.639}}, "dielectric_response": {"method": "Perturbation theory in r²SCAN+rVV10 by our DFT code, on a shifted 2×2×2 mesh, with the ions' part from the harmonic modes at Γ. One soft mode can dominate that part in a cell.", "known_error": "These weren't themselves checked against measurements. In 356 oxide cells both constants were a median 2% above those of a method in VASP, whose static constant erred by about 25% against measured oxides. That one was 1.6 to 1.8 times too high for five of nine films with much La or Zr, and only 0.4 to 0.6 of the four highest measured constants, those of Nb₂O₅, SrTa₂O₆, LaLuO₃ and a bismuth borate.", "electronic_dielectric_constant": 3.41, "static_dielectric_constant": 11.5, "mean_born_charges_e": {"O": -1.87, "Si": 3.22, "W": 5.09, "Zn": 2.23}}, "run_times": ["r²SCAN+rVV10 relaxation, perturbation theory with a field and Allen–Feldman sums in our DFT code (104 atoms): 612 s on 16 vCPUs (AMD EPYC)."]}